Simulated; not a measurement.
{"material": "MoN on ZnO(10-10)", "family": "contacts to zinc oxide and gallium oxide", "design": {"semiconductor": "ZnO", "face": "(10-10)", "contact": "MoN"}, "name": "MoN on ZnO(10-10)", "semiconductor": "ZnO", "semiconductor_face": "(10-10)", "contact": "MoN", "contact_structure": "rock salt", "contact_space_group": "Fm-3m", "spin": "none, so any magnetic order is left out", "terminating_element": null, "segregated_element": null, "method": "Periodic cells of alternating semiconductor and contact, each with two interfaces and its own orientation of the contact, which takes the strain. The learned potential PET-MAD chose each cell's endings and arrangement. Our DFT code then relaxed all but the semiconductor's middle in r²SCAN (PAW, 480 eV). A barrier joins r²SCAN's Fermi level to the bulk's HSE06 band edges through the electrostatic potential in that middle, with spin–orbit coupling in the valence edge. It and the interface energy are means of the cell's two interfaces. The interface energy is against the bulk semiconductor and a bulk supercell of the strained contact that is free to distort, at the chemical potentials given, which are in the middle of any range that is left free, and against the pure element for any added atoms. That supercell has the area in which the cell was searched, and is at least 8 Å thick. The interface energy with no reservoir has each cell at the potentials that favour it least, of those that the two crystals allow. A relaxation has settled once its forces are under 0.12 eV/Å and the next step promises under 0.03 eV, or once they are under 0.35 eV/Å and two steps have gained under 0.03 eV.", "check_against_measurements": {"summary": "This method failed its comparison with measurements on such contacts. Against published electron barriers of 28 contacts on ZnO and β-Ga₂O₃, it was 0.57 eV off (root mean square), and 0.28 eV too low on average. The difference between two contacts was 0.75 eV off, which is worse than the 0.25 eV of predicting none, as it makes barriers vary with the metal far more than measured ones do. Compounds and interface energies are unchecked. That comparison came before the search was made to favour stoichiometric faces, and a rerun of most of its cases was still worse than predicting none. The calculated gaps of ZnO and β-Ga₂O₃ are only 2.50 and 4.19 eV, against a measured 3.35 (as quoted in Allen's thesis, University of Canterbury, 2008) and 4.88 (as quoted by Mock et al., Physical Review B 96, 245205, 2017), so hole barriers are probably too low. So these values are this method's, and aren't known to be a real contact's.", "properties": {}}, "notes": ["with one cell, the barrier is that of the arrangement found, and another search could give a different one", "every interface is clean and at 0 K; the search lets the outer 3 to 4 Å of each crystal mix, which for a reactive metal can take up most or all of the contact, as that may be only 11 Å thick", "the search is short and can miss the lowest arrangement, and the barriers have no image lowering or band bending", "the k-mesh is shifted to leave out the zone's centre, so states at a band's very edge aren't sampled; a negative barrier means that the Fermi level lies in the band, and its size is rough", "VASP supplied the band edges' small steps from the k-mesh to the true extrema, and the spin–orbit shift", "in choosing the cells, any more or less O than a stoichiometric face has was priced at whichever end of the semiconductor's range of chemical potentials favours it least"], "caution": "Some of these results are doubtful; see the notes after them.", "electron_barrier_eV": 0.3, "hole_barrier_eV": 2.2, "hse06_band_gap_eV": 2.5, "interface_energy_J_per_m2": 0.25, "interface_energy_with_no_reservoir_J_per_m2": 0.33, "values_are": "means over the cells", "cells_without_a_result": 0, "barrier_standard_error_eV": 0.27, "barrier_standard_error_is": "from the 0.27 eV by which such a contact's cells usually scatter", "chemical_potentials_against_the_elements_eV": {"Zn": -1.64, "O": -1.64, "Mo": -0.08, "N": -0.08}, "cells": [{"contact_face": "(111)", "contact_strains_percent": [5.9, -1.3], "area_angstrom2": 33.8, "formula": "Mo20N24O32Zn32", "electron_barrier_eV": 0.3, "hole_barrier_eV": 2.2, "interface_energy_J_per_m2": 0.25, "rough_electron_barriers_at_the_semiconductors_upper_and_lower_faces_from_the_field_in_its_middle_eV": [0.16, 0.44], "k_mesh": [6, 6, 1], "largest_force_eV_per_angstrom": 0.109, "relaxation_settled": true, "thickest_mixed_layer_angstrom": 0.0, "contact_atoms": 44, "contact_atoms_over_3.6_angstrom_from_the_semiconductors": 29, "structure_from_the_learned_potential": {"lattice_angstrom": [[3.239, 5.226, 0.0], [-3.239, 5.226, 0.0], [1.876, 2.304, 36.582]], "species": ["N", "N", "N", "N", "Mo", "Mo", "Mo", "N", "N", "N", "N", "Mo", "Zn", "Zn", "O", "O", "O", "O", "Zn", "Zn", "Zn", "Zn", "O", "O", "O", "O", "Zn", "Zn", "Zn", "O", "Zn", "O", "Zn", "O", "Zn", "O", "Zn", "O", "Zn", "O", "Zn", "O", "Zn", "O", "Zn", "O", "Zn", "O", "Zn", "O", "Zn", "O", "Zn", "O", "Zn", "O", "Zn", "O", "Zn", "O", "Zn", "Zn", "O", "O", "O", "O", "Zn", "Zn", "Zn", "Zn", "O", "O", "O", "O", "Zn", "Zn", "Mo", "N", "N", "N", "N", "Mo", "Mo", "Mo", "N", "N", "N", "N", "Mo", "Mo", "Mo", "Mo", "N", "N", "N", "N", "Mo", "Mo", "Mo", "Mo", "N", "N", "N", "N", "Mo", "Mo", "Mo", "Mo"], "cartesian_positions_angstrom": [[-1.742, 4.338, -14.87], [-0.173, 1.773, -14.761], [-0.072, 7.072, -14.829], [1.665, 4.316, -14.596], [-3.033, 5.307, -13.531], [-0.129, 5.252, -13.626], [-1.674, 7.642, -13.507], [0.058, 8.645, -12.562], [-0.073, 3.458, -12.57], [1.596, 6.01, -12.361], [-1.61, 5.987, -12.288], [1.606, 7.871, -12.011], [1.617, 5.134, -10.426], [-1.608, 5.504, -10.363], [-1.624, 3.198, -10.182], [1.614, 3.264, -10.104], [-0.019, 0.614, -9.405], [0.028, 5.844, -9.391], [-0.076, 7.83, -9.248], [0.068, 2.599, -9.248], [-0.005, 10.446, -7.507], [0.006, 5.219, -7.501], [0.015, 8.47, -7.414], [-0.017, 3.243, -7.415], [-1.621, 5.859, -6.574], [1.62, 5.843, -6.559], [-1.62, 7.84, -6.508], [1.618, 7.821, -6.492], [1.62, 5.233, -4.67], [1.62, 3.254, -4.659], [-1.62, 5.242, -4.683], [-1.619, 3.261, -4.651], [0.0, 2.62, -3.74], [0.0, 0.64, -3.74], [0.0, 7.846, -3.74], [0.0, 5.866, -3.74], [0.0, 0.008, -1.87], [0.0, 8.479, -1.87], [0.0, 5.233, -1.87], [0.0, 3.253, -1.87], [1.619, 2.62, -0.935], [-1.619, 5.866, -0.935], [-1.619, 2.62, -0.935], [1.619, 5.866, -0.935], [-1.619, 5.233, 0.935], [-1.619, 3.253, 0.935], [1.619, 5.233, 0.935], [1.619, 3.253, 0.935], [0.0, 7.846, 1.87], [0.0, 5.866, 1.87], [0.0, 2.62, 1.87], [0.0, 0.64, 1.87], [0.0, 5.233, 3.74], [0.0, 3.253, 3.74], [0.0, 0.008, 3.74], [0.0, 8.479, 3.74], [-1.619, 2.622, 4.68], [1.619, 5.869, 4.659], [1.619, 2.636, 4.685], [-1.62, 5.88, 4.641], [-1.619, 5.189, 6.458], [1.621, 5.232, 6.504], [1.619, 3.252, 6.579], [-1.618, 3.216, 6.584], [-0.024, 5.856, 7.393], [0.027, 0.631, 7.394], [0.018, 2.606, 7.538], [-0.017, 7.832, 7.532], [-0.041, 5.143, 9.178], [0.051, 10.385, 9.186], [-0.039, 3.163, 9.451], [0.035, 8.4, 9.438], [1.621, 5.549, 10.068], [-1.608, 5.802, 10.168], [1.604, 7.548, 10.328], [1.626, 3.453, 10.556], [-1.598, 5.946, 12.025], [1.616, 7.75, 12.318], [-1.593, 7.806, 12.408], [-0.048, 5.135, 12.554], [0.082, 10.33, 12.554], [-0.212, 3.256, 13.538], [0.158, 8.536, 13.636], [1.689, 6.123, 13.556], [1.578, 4.243, 14.632], [0.083, 6.734, 14.857], [0.189, 1.579, 14.78], [-1.481, 4.242, 14.881], [0.032, 5.085, 16.183], [-1.417, 7.787, 15.845], [1.765, 7.586, 15.681], [-0.004, 10.148, 15.793], [1.794, 6.002, 17.164], [0.299, 8.451, 17.136], [0.087, 3.169, 17.152], [-1.711, 5.988, 17.099], [-1.365, 4.283, 18.323], [0.077, 1.572, 18.645], [0.017, 6.6, 18.28], [1.816, 4.087, 17.961], [0.353, 4.888, 19.506], [-1.436, 7.711, 19.447], [1.583, 7.655, 19.46], [0.091, 10.1, 19.425], [0.127, 8.529, 20.926], [1.896, 5.964, 20.801], [-1.384, 5.795, 20.427], [0.072, 3.096, 20.762]]}, "structure_relaxed_in_r2scan": {"lattice_angstrom": [[3.239, 5.226, 0.0], [-3.239, 5.226, 0.0], [1.921, 2.129, 36.537]], "species": ["N", "N", "N", "N", "Mo", "Mo", "Mo", "N", "N", "N", "N", "Mo", "Zn", "Zn", "O", "O", "O", "O", "Zn", "Zn", "Zn", "Zn", "O", "O", "O", "O", "Zn", "Zn", "Zn", "O", "Zn", "O", "Zn", "O", "Zn", "O", "Zn", "O", "Zn", "O", "Zn", "O", "Zn", "O", "Zn", "O", "Zn", "O", "Zn", "O", "Zn", "O", "Zn", "O", "Zn", "O", "Zn", "O", "Zn", "O", "Zn", "Zn", "O", "O", "O", "O", "Zn", "Zn", "Zn", "Zn", "O", "O", "O", "O", "Zn", "Zn", "Mo", "N", "N", "N", "N", "Mo", "Mo", "Mo", "N", "N", "N", "N", "Mo", "Mo", "Mo", "Mo", "N", "N", "N", "N", "Mo", "Mo", "Mo", "Mo", "N", "N", "N", "N", "Mo", "Mo", "Mo", "Mo"], "cartesian_positions_angstrom": [[-1.744, 4.458, -14.787], [-0.188, 1.916, -14.733], [-0.127, 7.165, -14.772], [1.689, 4.391, -14.637], [-3.11, 5.432, -13.454], [-0.071, 5.289, -13.63], [-1.767, 7.657, -13.432], [0.061, 8.71, -12.514], [-0.073, 3.541, -12.54], [1.619, 6.037, -12.292], [-1.619, 6.002, -12.265], [1.598, 7.925, -12.025], [1.618, 5.132, -10.424], [-1.598, 5.457, -10.344], [-1.624, 3.246, -10.172], [1.615, 3.27, -10.08], [-0.014, 0.626, -9.399], [0.035, 5.859, -9.382], [-0.061, 7.84, -9.25], [0.053, 2.606, -9.253], [-0.002, 10.452, -7.514], [0.008, 5.223, -7.505], [0.018, 8.48, -7.403], [-0.019, 3.25, -7.406], [-1.618, 5.866, -6.57], [1.624, 5.849, -6.554], [-1.619, 7.845, -6.515], [1.619, 7.824, -6.49], [1.62, 5.231, -4.676], [1.619, 3.254, -4.654], [-1.62, 5.242, -4.69], [-1.619, 3.264, -4.643], [0.0, 2.62, -3.74], [0.0, 0.64, -3.74], [0.0, 7.846, -3.74], [0.0, 5.866, -3.74], [0.0, 0.008, -1.87], [0.0, 8.479, -1.87], [0.0, 5.233, -1.87], [0.0, 3.253, -1.87], [1.619, 2.62, -0.935], [-1.619, 5.866, -0.935], [-1.619, 2.62, -0.935], [1.619, 5.866, -0.935], [-1.619, 5.233, 0.935], [-1.619, 3.253, 0.935], [1.619, 5.233, 0.935], [1.619, 3.253, 0.935], [0.0, 7.846, 1.87], [0.0, 5.866, 1.87], [0.0, 2.62, 1.87], [0.0, 0.64, 1.87], [0.0, 5.233, 3.74], [0.0, 3.253, 3.74], [0.0, 0.008, 3.74], [0.0, 8.479, 3.74], [-1.619, 2.626, 4.688], [1.619, 5.875, 4.652], [1.619, 2.64, 4.692], [-1.619, 5.887, 4.633], [-1.622, 5.209, 6.46], [1.618, 5.257, 6.511], [1.612, 3.279, 6.573], [-1.622, 3.238, 6.58], [-0.029, 5.89, 7.382], [0.026, 0.666, 7.382], [0.015, 2.637, 7.547], [-0.025, 7.861, 7.536], [-0.056, 5.196, 9.188], [0.051, 10.441, 9.193], [-0.046, 3.212, 9.445], [0.02, 8.454, 9.423], [1.615, 5.619, 10.051], [-1.614, 5.843, 10.173], [1.586, 7.608, 10.314], [1.619, 3.506, 10.562], [-1.6, 5.934, 12.043], [1.602, 7.778, 12.306], [-1.621, 7.826, 12.371], [-0.065, 5.11, 12.49], [0.068, 10.284, 12.519], [-0.159, 3.172, 13.482], [0.072, 8.552, 13.66], [1.777, 6.15, 13.479], [1.554, 4.227, 14.671], [0.123, 6.676, 14.799], [0.196, 1.478, 14.764], [-1.49, 4.167, 14.803], [0.04, 5.039, 16.16], [-1.369, 7.748, 15.828], [1.792, 7.536, 15.583], [0.004, 10.047, 15.811], [1.785, 5.917, 17.127], [0.308, 8.362, 17.112], [0.12, 3.122, 17.129], [-1.676, 5.92, 17.075], [-1.333, 4.227, 18.298], [0.088, 1.512, 18.64], [0.02, 6.518, 18.268], [1.838, 4.007, 17.927], [0.362, 4.825, 19.491], [-1.436, 7.623, 19.438], [1.616, 7.604, 19.452], [0.139, 10.051, 19.433], [0.127, 8.435, 20.981], [1.924, 5.926, 20.761], [-1.354, 5.705, 20.408], [0.053, 2.999, 20.734]]}}], "notes_on_the_results": {"notes": ["at this strain the contact's ideal crystal is unstable, and distorts in the cell as it does in the bulk; the interface energy is rough, since a thin film needn't distort just as that bulk does, and each 0.03 eV an atom between them is worth about 0.3 J/m², or 31% of a typical 1 J/m²", "at electron barriers under 0.37 eV the Fermi level is inside r²SCAN's own conduction band, whose electrons may hold the barrier up", "the search could add or remove atoms at the chemical potentials given, as if from a reservoir, and the interface energy includes what that gained; had the two crystals been their only source, with pure elements left over, the same cells would give 0.33 J/m², or less if those elements reacted in turn", "the learned potential has this contact's own cell up to 44% from r²SCAN's, so its choice of cells is less sure"]}, "run_times": ["structure search with the learned potential PET-MAD (108 atoms): 607 s on 16 vCPUs (AMD EPYC).", "r²SCAN relaxation in our DFT code (108 atoms): 85 s on 16 vCPUs (AMD EPYC).", "r²SCAN single point in our DFT code (108 atoms): 340 s on 16 vCPUs (AMD EPYC).", "relaxation of the strained bulk contact with the learned potential PET-MAD (2 atoms): 15 s on 4 vCPUs (Intel Xeon).", "relaxations of a shaken bulk supercell with the learned potential PET-MAD (32 atoms): 39 s on 16 vCPUs (AMD EPYC).", "r²SCAN relaxation of a bulk supercell of the contact in our DFT code (32 atoms): 50 s on 16 vCPUs (Intel Xeon).", "r²SCAN single point of a bulk supercell of the contact in our DFT code, 2 runs (32 atoms): 93 to 141 s each on 16 vCPUs (Intel Xeon).", "r²SCAN single points of the bulk references in our DFT code (2 atoms): 3 s on 16 vCPUs (AMD EPYC)."]}